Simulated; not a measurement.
{"formula": "ZrNi2In5", "space_group": "I4/mmm", "property": "electric field gradients and quadrupole couplings", "method": {"name": "r²SCAN", "program": "our DFT code", "known_error": "In our tests on 74 crystals, 83 quadrupole couplings of various elements lay typically 10% from the measured ones, and within 25% four times in five, though small ones can be far off."}, "notes": ["The gradients are for atoms at rest. Vzz is the tensor's principal value of largest size. A coupling is the size of eQVzz/h, for the isotope's tabulated quadrupole moment Q (Stone, IAEA, INDC(NDS)-0833, 2021). A site's number counts its element's sites in the structure's order.", "Spin–orbit coupling is left out, which can move the gradients at and beside In. In our tests it moved some heavy elements' by next to nothing, and Bi's in Bi₂Se₃ by over half.", "The gradient at Ni is less sure than the known error says. In our repeats of gradients over 0.3 × 10²¹ V/m² that passed our other checks, our DFT code's and VASP's sizes differed by over a quarter at 17 of 48 sites of Ni and 12 of 44 of Ir, against 4% of all others."], "caution": "Some of these results are doubtful; see the notes after them.", "values": {"sites": {"Zr": {"Vzz_1e21_V_per_m2": -0.39, "asymmetry": 0.0, "isotope": "91Zr", "quadrupole_coupling_size_MHz": 1.67, "highest_NQR_line_MHz": 0.502}, "Ni": {"Vzz_1e21_V_per_m2": -0.07, "asymmetry": 0.0, "isotope": "61Ni", "quadrupole_coupling_size_MHz": 0.289, "highest_NQR_line_MHz": 0.145}, "In1": {"Vzz_1e21_V_per_m2": 16.8, "asymmetry": 0.0, "Vzz_axis": "along c", "isotope": "115In", "quadrupole_coupling_size_MHz": 314, "highest_NQR_line_MHz": 52.4}, "In2": {"Vzz_1e21_V_per_m2": 7.66, "asymmetry": 0.44, "Vzz_axis": "at right angles to c", "isotope": "115In", "quadrupole_coupling_size_MHz": 143, "highest_NQR_line_MHz": 23.4}}}, "structure": {"cell": {"a": 4.341, "c": 15.866}, "sites": [["Zr", "2a", 0, 0, 0], ["Ni", "4e", 0, 0, 0.241], ["In", "2b", 0, 0, 0.5], ["In", "8g", 0, 0.5, 0.1489]], "relaxed_in": "r²SCAN", "starting_structure": "a calculated one from the Alexandria database"}, "ground_state": {"method": "r²SCAN", "program": "our DFT code", "energy_above_hull_meV_per_atom": 73, "magnetic_order": "none"}, "notes_on_the_results": {"notes": ["By Löwdin's projections, In1's p orbital along the axis of Vzz holds 0.53 electrons, and the two across it 0.76 each on average; In2's p orbital along the axis of Vzz holds 0.69 electrons, and the two across it 0.79 each on average. These counts move charge from anions to cations, so they compare only between sites with like neighbours, and to about 0.03 electron. In our tests such counts followed large changes of a gradient, but not always those of about 10%.", "At Zr and Ni, a coarser mesh of k-points may change the gradient by up to a quarter, or by 0.04 × 10²¹ V/m² where it is small."]}, "run_times": {"this_property": ["Our DFT code, r²SCAN single point with electric field gradients (8 atoms, 2,700 k-points): 33 s on 16 vCPUs (Intel Xeon).", "Our DFT code, r²SCAN single point with electric field gradients (8 atoms, 1,600 k-points): 59 s on 4 vCPUs (Intel Xeon).", "Our DFT code, r²SCAN single point (8 atoms, 576 k-points): 37 s on 4 vCPUs (Intel Xeon).", "Together these used 15 vCPU-minutes."]}}